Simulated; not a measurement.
{"formula": "SrB4O6F2", "space_group": "P-1", "property": "spin–orbit splittings at the band edges", "method": {"name": "r²SCAN with spin–orbit coupling", "program": "dft", "known_error": "In our tests on 11 semiconductors with no atom heavier than tellurium, r²SCAN's split-off energies were typically 5% under the measured ones (in Carrier and Wei, arXiv:cond-mat/0403409), while its gaps are usually too narrow, and its spin splittings have had only one test against measurement (Sakano et al., arXiv:1205.3005)."}, "notes": ["The bands, and so the gap, were made self-consistent with spin–orbit coupling, with no atom moved.", "The crystal has an inversion, which with time reversal keeps every level twofold, so no band's spins are split.", "Coordinates of k are in the reciprocal axes of the conventional cell.", "The remaining notes are on the crystal's structure and ground state.", "The gap in r²SCAN is typically 20 to 30% too narrow, by our tests."], "structure": {"cell": {"a": 6.485, "b": 6.56, "c": 9.236, "alpha": 68.4, "beta": 77.26, "gamma": 60.6}, "sites": [["Sr", "2i", 0.2064, 0.1218, 0.2667], ["B", "2i", 0.1245, 0.2281, 0.7298], ["B", "2i", 0.3178, 0.5959, 0.2801], ["B", "2i", 0.2897, 0.4318, 0.8282], ["B", "2i", 0.3492, 0.8073, 0.6997], ["O", "2i", 0.0837, 0.762, 0.2966], ["O", "2i", 0.1142, 0.4238, 0.7556], ["O", "2i", 0.2243, 0.6831, 0.8093], ["O", "2i", 0.3286, 0.0196, 0.7294], ["O", "2i", 0.3937, 0.3515, 0.3146], ["O", "2i", 0.4688, 0.6987, 0.2307], ["F", "2i", 0.2545, 0.892, 0.5452], ["F", "2i", 0.279, 0.3021, -0.008]], "relaxed_in": "r²SCAN", "starting_structure": "a calculated one from the Open Quantum Materials Database"}, "values": {"r²SCAN_gap_without_the_coupling_eV": 6.56, "r²SCAN_gap_with_the_coupling_eV": 6.56, "valence_top_at": "near k = (0.27, 0.42, 0.19)", "conduction_bottom_at": "Γ", "valence_spin_splitting_meV": 0, "valence_spin_splitting_coefficient_α_eV_Å": 0, "conduction_spin_splitting_meV": 0, "conduction_spin_splitting_coefficient_α_eV_Å": 0}, "ground_state": {"method": "r²SCAN", "program": "dft", "energy_above_hull_meV_per_atom": 4, "magnetic_order": "none"}, "notes_on_the_results": {"notes": ["Without the coupling, neither edge is a threefold level that lies clear of the other bands, so no split-off energy is given."]}, "run_times": {"this_property": ["r²SCAN+SOC single point with band energies (26 atoms, 32 k-points, with a search for the band edges over many further k-points): 25 s on 16 vCPUs (AMD EPYC)."]}}